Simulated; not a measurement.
{"formula": "W2Ga3Al4", "space_group": "C2/m", "property": "Bader charges", "method": {"name": "r²SCAN, with Bader's analysis of the density", "program": "our DFT code", "known_error": "In our tests on over 100 crystals, our DFT code's and VASP's mean charges of an element differed by 0.01 e in the median, and by about 0.3 e at most, in perchlorates, where our DFT code's match a calculation with all the electrons."}, "notes": ["Sites are numbered by element in the order of the structure's list, and are given only where an element's atoms differ by 0.05 e or more.", "A Bader charge is not an oxidation state: in a salt it's usually smaller, and in an alloy it also counts how the atoms share the space.", "Our own script averages the atoms' charges, and gives any maximum of the density on a bond between two like atoms of a non-metal or metalloid to those atoms.", "Electrons between the atoms, as in an electride, count as an atom's unless the density has a maximum there.", "The values leave out spin–orbit coupling."], "structure": {"cell": {"a": 9.186, "b": 3.639, "c": 8.677, "beta": 111.15}, "sites": [["W", "4i", 0.348, 0, 0.7908], ["Ga", "2a", 0, 0, 0], ["Ga", "4i", 0.3289, 0, 0.4532], ["Al", "4i", 0.0154, 0, 0.6721], ["Al", "4i", 0.3274, 0, 0.1116]], "relaxed_in": "r²SCAN", "starting_structure": "a calculated one from the Alexandria database"}, "values": {"mean_charges_e": {"W": -1.87, "Ga": -0.39, "Al": 1.23}, "charges_of_unlike_sites_e": {"Al1": 1.14, "Al2": 1.32}, "mean_basin_volumes_Å3": {"W": 25.6, "Ga": 15.8, "Al": 9.2}}, "ground_state": {"method": "r²SCAN", "program": "our DFT code", "energy_above_hull_meV_per_atom": 98, "magnetic_order": "none"}, "run_times": {"this_property": ["Our DFT code, r²SCAN single point with Bader charges (9 atoms, 675 k-points): 18 s on 16 vCPUs (Intel Xeon)."]}}